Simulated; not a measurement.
{"formula": "K2CdZnF6", "space_group": "Fm-3m", "property": "Bader charges", "method": {"name": "r²SCAN, with Bader's analysis of the density", "program": "our DFT code", "known_error": "In our tests on over 100 crystals, our DFT code's and VASP's mean charges of an element differed by 0.01 e in the median, and by about 0.3 e at most, in perchlorates, where our DFT code's match a calculation with all the electrons."}, "notes": ["A Bader charge is not an oxidation state: in a salt it's usually smaller, and in an alloy it also counts how the atoms share the space.", "Our own script averages the atoms' charges, and gives any maximum of the density on a bond between two like atoms of a non-metal or metalloid to those atoms.", "The remaining notes are on the crystal's structure and ground state.", "The gap of a halide in r²SCAN is typically 25 to 35% too narrow, by our tests."], "structure": {"cell": {"a": 8.421}, "sites": [["K", "8c", 0.25, 0.25, 0.25], ["Cd", "4a", 0, 0, 0], ["Zn", "4b", 0.5, 0.5, 0.5], ["F", "24e", 0.2609, 0, 0]], "relaxed_in": "r²SCAN", "starting_structure": "a calculated one from the Alexandria database"}, "values": {"mean_charges_e": {"K": 0.91, "Cd": 1.49, "Zn": 1.52, "F": -0.8}, "mean_basin_volumes_Å3": {"K": 19.4, "Cd": 13.5, "Zn": 8.2, "F": 14.8}}, "ground_state": {"method": "r²SCAN", "program": "our DFT code", "energy_above_hull_meV_per_atom": 10, "magnetic_order": "none"}, "run_times": {"this_property": ["Our DFT code, r²SCAN single point with Bader charges (10 atoms, 7×7×7 k-mesh): 13 s on 4 vCPUs (Intel Xeon)."]}}